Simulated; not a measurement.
{"fragment": "H", "formula": "H", "covered_by": "C*, 6 in the cell, or 5.3 a nm²", "face": "Mo(110)", "about": "Part of a network of reactions for the thermal atomic layer deposition of Mo on itself. The slab was cut from the crystal at rev-vdW-DF2's lattice (a = 3.149 Å), and is 6.7 Å thick, with its lowest 50% of atoms held. In rev-vdW-DF2's tests of this slab with Cl, CO and an adatom, a finer k-mesh than the energies' moved an energy of adsorption by up to 0.03 eV (1.5%), a wider cell (where the site was the same) by 0.02 eV (0.8%), and more held layers by 0.02 eV (0.9%), where the percentages are of those energies' mean size. ", "method": "Plane-wave PAW DFT in our DFT code. rev-vdW-DF2 made the structures and vibrations, from starts that learned potentials proposed, and r²SCAN+rVV10, optB88-vdW and RPBE are single points on those structures. optB88-vdW is close kin to rev-vdW-DF2, so their agreement shows little. RPBE has no dispersion, so it binds large fragments too weakly, to the slab and to each other. A star marks what is adsorbed. Energies are electronic, with no zero-point energy unless they say so. PET-MAD ran with D3 dispersion. The slab is Mo64, with its lowest 32 atoms held, in a cell of 1.12 nm² by 20 Å, with a dipole correction. Its k-mesh is 2×2 shifted for structures and 3×3 for energies, which are extrapolated from a Gaussian smearing of 0.2 eV. Each energy had a search for lower electronic states. rev-vdW-DF2's also tested for a magnet, and the other methods have spin only where it found one. In a bond or a structure the slab's atoms are marked (s) and the layer's (l), and z is from the slab's highest atom under the layer alone. Atoms count as bonded within 1.22 times the sum of their covalent radii plus 0.1 Å, and hollows of different stacking aren't told apart. Wavenumbers are with the slab held still, so by the reduced mass the stretch of a bond to one of its atoms is too low, by up to about half where that atom is much the lighter. The layer is held still too, so the stretch of a heavy atom's bond to one of its light atoms can be several times too low. The layer's copies are spectators, and whatever the equation names is added to them. Every structure has that same count, which stay whole on the slab but are arranged anew, and its energy is taken against the layer alone, as its own search arranged it, which needn't be the lowest way. What is added can squeeze the spectators into the rest of a small cell, which can cost more than on a wide face at this coverage. Only a metal atom that is added, bare or in a complex, may bond to spectators, and not if one of its ligands is their like. Any other bond to one counts as another species, and so as another step. Whether such a layer would form, or last at a process's temperature, isn't tested here.", "the_layer_alone_in_rev-vdW-DF2": {"copies_by_their_bonds": {"C to 5 Mo": 3, "C to 4 Mo": 2, "C to 3 Mo": 1}}, "known_errors": ["Against 9 binding energies of H, O and small molecules on Ru, Rh and Ir, derived from measurements, the mean absolute error was 0.33 eV (29% of the mean size) in rev-vdW-DF2, 0.49 (43%) in r²SCAN+rVV10, 0.33 (29%) in optB88-vdW and 0.29 (25%) in RPBE. In rev-vdW-DF2, all of them were too strong. RPBE's error is mostly that of NH₃ and two alkanes, which it binds too weakly or not at all. In rev-vdW-DF2, 7 differences between them of over 0.2 eV (0.61 on average) were 25% off, and 100% had the right sign. So rev-vdW-DF2 missed our pass mark (0.2 eV and 25%, with differences under 50% off and 85% right in sign). Trends between faces are barely tested. No measured case had a halogen, a precursor or a large ligand, or was on Mo or a compound.", "That check is of clean faces. Among spectators only two values were checked, water's binding among O on Ru and CO's barrier to burning among O on Rh (with 0.44 of a layer, against the measured 0.5), and the mean absolute error was 0.18 eV (20% of the mean size) in rev-vdW-DF2, 0.33 (37%) in r²SCAN+rVV10, 0.18 (21%) in optB88-vdW and 0.27 (30%) in RPBE. These are too few for a pass.", "A lower arrangement may exist. A fragment that is no step's reactant has seldom had such a start.", "Of 161 random states and tops on covered faces, a search twice as long from another seed found one lower by over 0.1 eV for 29 (18%), by 1.12 eV at most, and only a higher one for 25. It found one for 1 of the 2 that had none.", "In 14 random cases with no spin in the narrower cells, VASP's r²SCAN+rVV10 gave the saddles' heights over their two ends within 0.008 eV of this program's on average (1.0% of their mean size), and 0.04 eV at worst."], "search": "The learned potential PET-MAD relaxed 56 starts, and then 32 changes to the lowest. Another learned potential relaxed the lowest again. DFT relaxed 5 of the proposed structures.", "reaction": "0.5 H2(g) → H*", "its_energy_eV": {"covered": {"rev-vdW-DF2": -0.86, "r²SCAN+rVV10": -0.96, "optB88-vdW": -0.82, "RPBE": -0.72, "range": "0.24 eV, 29% of their mean size (0.14 eV without RPBE)", "signs": "agree"}, "clean": {"rev-vdW-DF2": -0.7, "r²SCAN+rVV10": -0.81, "optB88-vdW": -0.67, "RPBE": -0.58}}, "rise_from_the_clean_face_eV": {"rev-vdW-DF2": -0.16, "r²SCAN+rVV10": -0.15, "optB88-vdW": -0.15, "RPBE": -0.14, "range": "0.02 eV, 13% of their mean size (0.01 eV without RPBE)", "signs": "agree"}, "in_rev-vdW-DF2": {"bonded": "H to 3 Mo", "bonded_on_the_clean_face": "H to 3 Mo", "bonds_to_the_slab_Å": {"H1–Mo(s)": [1.92, 1.97, 2.04]}, "bader_charge_e": -0.47, "work_function_eV": {"the_layer_alone": 4.89, "with_it": 4.88}, "wavenumbers_cm-1": "836 1020 1135", "to_the_nearest_spectators_Å": ["H1–C(l) 3.49", "H1–C(l) 3.53", "H1–C(l) 3.77"], "structure_Å": "H1 0.00 0.00 0.89; Mo(s) -1.57 -0.50 -0.11; Mo(s) 1.22 -1.07 -0.22; Mo(s) 0.21 1.69 -0.23; C(l) -3.35 0.52 0.07; C(l) -2.58 -2.25 0.03; C(l) 2.89 -2.28 0.10"}, "notes_on_the_results": {"doubts": ["H*, with the layer, moves an atom of the slab by about 1.59 Å, so it doesn't simply lie on the face as that was cut."]}, "run_times": ["a search for a fragment's layers with the learned potential PET-MAD (82 atoms): 2,179 s on 16 vCPUs (AMD EPYC).", "anneals by molecular dynamics, and relaxations with a learned potential, and not DFT (70 atoms): 123 s on one shared H100.", "relaxations with a learned potential, and not DFT, 2 runs (70 to 71 atoms): 2 s each on one shared H100.", "rev-vdW-DF2 relaxation of a slab in our DFT code, 10 runs (70 to 71 atoms): 45 to 301 s each on 16 vCPUs (AMD EPYC, Intel Xeon).", "rev-vdW-DF2 single point on a slab in our DFT code, with a search for lower electronic states, 6 runs (70 to 71 atoms): 16 to 773 s each on 16 vCPUs (AMD EPYC, Intel Xeon).", "a search for a fragment's poses with the learned potential PET-MAD (65 atoms): 28 s on 16 vCPUs (AMD EPYC).", "a search for a fragment's poses among spectators with the learned potential PET-MAD (71 atoms): 112 s on 16 vCPUs (Intel Xeon).", "r²SCAN+rVV10 single point on a slab in our DFT code, with a search for lower electronic states, 3 runs (70 to 71 atoms): 104 to 166 s each on 16 vCPUs (AMD EPYC, Intel Xeon).", "optB88-vdW single point on a slab in our DFT code, with a search for lower electronic states, 3 runs (70 to 71 atoms): 33 to 159 s each on 16 vCPUs (AMD EPYC, Intel Xeon).", "RPBE single point on a slab in our DFT code, with a search for lower electronic states, 3 runs (70 to 71 atoms): 52 to 109 s each on 16 vCPUs (Intel Xeon).", "rev-vdW-DF2 force constants of an adsorbate by finite differences in our DFT code (71 atoms): 135 s on 16 vCPUs (AMD EPYC)."]}